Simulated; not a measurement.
{"formula": "TaNi9Al2", "space_group": "P4/mmm", "property": "electric field gradients and quadrupole couplings", "method": {"name": "r²SCAN", "program": "our DFT code", "known_error": "In our tests on 74 crystals, none a known magnet or with a U, 83 quadrupole couplings lay typically 10% from the measured ones, but small ones can be far off, and in four salts with nearly degenerate d orbitals Fe's Mössbauer splittings were mostly 1.6 to 3 times too large."}, "notes": ["The gradients are for atoms at rest. Vzz is the tensor's principal value of largest size. A coupling is the size of eQVzz/h, for the isotope's tabulated quadrupole moment Q (Stone, IAEA, INDC(NDS)-0833, 2021). A site's number counts its element's sites in the structure's order.", "Spin–orbit coupling is left out, which can move the gradients at and beside Ta. In our tests it moved some heavy elements' by next to nothing, and Bi's in Bi₂Se₃ by over half.", "The gradient at Ni1, Ni2, Ni3 and Ni4 is less sure than the known error says. In our repeats of gradients over 0.3 × 10²¹ V/m² that passed our other checks, our DFT code's and VASP's sizes differed by over a quarter at 17 of 48 sites of Ni and 12 of 44 of Ir, against 4% of all others.", "The gradients are those of the magnetic state, whose order, uneven filling of the orbitals or slight distortion can give a site a gradient or an asymmetry that the structure's symmetry forbids. Where it makes a site's atoms differ, the largest is given. An NQR line leaves out the hyperfine field of that order, which would split it."], "caution": "Some of these results are doubtful; see the notes after them.", "values": {"sites": {"Ta": {"Vzz_1e21_V_per_m2": 2.47, "asymmetry": 0.0, "isotope": "181Ta", "quadrupole_coupling_size_MHz": 189, "highest_NQR_line_MHz": 40.6}, "Ni1": {"Vzz_1e21_V_per_m2": -4.05, "asymmetry": 0.0, "isotope": "61Ni", "quadrupole_coupling_size_MHz": 15.9, "highest_NQR_line_MHz": 7.93}, "Ni2": {"Vzz_1e21_V_per_m2": -2.33, "asymmetry": 0.22, "isotope": "61Ni", "quadrupole_coupling_size_MHz": 9.13, "highest_NQR_line_MHz": 4.6}, "Ni3": {"Vzz_1e21_V_per_m2": -2.18, "asymmetry": 0.0, "isotope": "61Ni", "quadrupole_coupling_size_MHz": 8.55, "highest_NQR_line_MHz": 4.27}, "Ni4": {"Vzz_1e21_V_per_m2": -2.9, "asymmetry": 0.01, "isotope": "61Ni", "quadrupole_coupling_size_MHz": 11.4, "highest_NQR_line_MHz": 5.68}, "Al": {"Vzz_1e21_V_per_m2": 0.04, "asymmetry": 0.0, "Vzz_axis": "along c", "isotope": "27Al", "quadrupole_coupling_size_MHz": 0.156, "highest_NQR_line_MHz": 0.047}}}, "structure": {"cell": {"a": 3.579, "c": 10.576}, "sites": [["Ta", "1a", 0, 0, 0], ["Ni", "1c", 0.5, 0.5, 0], ["Ni", "2e", 0, 0.5, 0.5], ["Ni", "2h", 0.5, 0.5, 0.3365], ["Ni", "4i", 0, 0.5, 0.1715], ["Al", "2g", 0, 0, 0.339]], "relaxed_in": "r²SCAN", "starting_structure": "a calculated one from the Materials Project"}, "ground_state": {"method": "r²SCAN", "program": "our DFT code", "energy_above_hull_meV_per_atom": 0, "magnetic_order": "ferromagnetic", "kind_of_order_is_decided_in_this_method": false}, "notes_on_the_results": {"notes": ["At Al, a coarser mesh of k-points changes the gradient by 18%.", "By Löwdin's projections, Al's p orbital along the axis of Vzz holds 0.85 electrons, and the two across it 0.85 each on average. These counts move charge from anions to cations, so they compare only between sites with like neighbours, and to about 0.03 electron. In our tests an imbalance of under 0.2 electron followed the gradient poorly.", "At Ta, Ni1, Ni2, Ni3 and Ni4, a coarser mesh of k-points may change the gradient by up to a quarter, or by 0.04 × 10²¹ V/m² where it is small.", "The remaining notes are on the crystal's structure and ground state.", "The magnetic order is undecided, since the lowest states are too close to rank with confidence. DFT often gives a metal weak moments that the real one lacks, so this one's may not be real."]}, "run_times": {"this_property": ["Our DFT code, r²SCAN single point with electric field gradients, 2 runs (12 atoms, spin-polarised): 34 s (726 k-points) and 47 s (1,296 k-points) on 16 vCPUs (AMD EPYC).", "Our DFT code, r²SCAN single point (12 atoms, 784 k-points, spin-polarised): 38 s on 16 vCPUs (AMD EPYC).", "Together these used 32 vCPU-minutes."]}}